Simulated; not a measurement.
{"formula": "NaSbS2", "space_group": "C2/m", "property": "orbital make-up of the electronic states", "method": {"name": "r²SCAN, with Löwdin's projections of the states", "program": "our DFT code", "known_error": "In our tests on 61 crystals, our DFT code and VASP agreed within 0.05 eV on a centre and 1 point on a share nine times in ten, but another choice of orbitals often changes a share by 10 to 60% of itself, and typically moves a centre by 0.1 eV, or by 0.3 for an early metal's d and 0.7 for a metal's p."}, "notes": ["Our DFT code projects the states on free atoms' orbitals, made orthogonal by Löwdin's method, and our own script averages over energy, so counts and shares are approximate.", "A shell's centre is the mean energy of the middle 80% of its filled states, over all its element's atoms, and its marks are the means around their 10% and 90% points. Its count includes its share of the bonds, so a formally empty shell has one too.", "Energies are from the valence-band top, and states are counted down to −17 eV. A shell may have gaps between its marks, so its centre is a mean and needn't be a level. Weight in a distant band can pull a mark far out, and the centre too.", "The shares of the highest filled and the lowest empty state are means over any states that are degenerate with them. Those within 0.3 eV can differ, since a flatter band nearby can outweigh that state.", "The rest of the states lies in shells that aren't named, such as most elements' outer s, or in no orbital, as between the atoms. Most metals' empty p shells aren't projected on, so their neighbours' counts and shares take in part of that weight.", "These states are calculated without spin–orbit coupling, which would split Sb 5p.", "The remaining notes are on the crystal's structure and ground state.", "A real form can lie above another if it is made at high pressure or temperature. DFT can also misrank two forms, as r²SCAN puts rutile above anatase, and hcp Co above bcc."], "caution": "The crystal's structure or ground state is in some doubt; see the notes after the results.", "values": {"filled_shells": {"Sb 5s": {"electrons_per_atom": 1.8, "centre_eV": -8.45, "lower_mark_eV": -13.7, "upper_mark_eV": -1.3}, "Sb 5p": {"electrons_per_atom": 2.4, "centre_eV": null, "lower_mark_eV": null, "upper_mark_eV": -1.7}, "S 3p": {"electrons_per_atom": 4.8, "centre_eV": -2.61, "lower_mark_eV": -5.4, "upper_mark_eV": -1.1}}, "shares_within_0.3_eV_of_the_valence_band_top_percent": {"S 3p": 61, "Sb 5s": 19, "Sb 5p": 16, "the rest": 4}, "shares_within_0.3_eV_of_the_conduction_band_bottom_percent": {"Sb 5p": 76, "S 3p": 8, "the rest": 16}, "shares_of_the_highest_filled_state_percent": {"S 3p": 57, "Sb 5p": 23, "Sb 5s": 17, "the rest": 4}, "shares_of_the_lowest_empty_state_percent": {"Sb 5p": 81, "S 3p": 2, "the rest": 17}}, "structure": {"cell": {"a": 12.773, "b": 5.571, "c": 5.897, "beta": 116.07}, "sites": [["Na", "4i", 0.1268, 0, 0.374], ["Sb", "4i", 0.3668, 0, 0.084], ["S", "4i", 0.1371, 0, 0.8767], ["S", "4i", 0.3786, 0, 0.6862]], "relaxed_in": "r²SCAN", "starting_structure": "a calculated one from the Materials Project"}, "ground_state": {"method": "r²SCAN", "program": "our DFT code", "energy_above_hull_meV_per_atom": 27, "magnetic_order": "none"}, "notes_on_the_results": {"notes": ["Part of Sb 5p lies far down, among the s bands, which pull its lower mark down to −12.4 eV, and can pull its centre too, which comes out at −4.66 eV, so neither is given as a value.", "The remaining notes are on the crystal's structure and ground state.", "The crystal lies 27 meV per atom above another structure of this formula, one from the Materials Project in space group C2/c.", "Without spin–orbit coupling, a narrow gap in r²SCAN of a compound of Sb, Te, Hg or Tl can be too wide as well as too narrow."]}, "run_times": {"this_property": ["Our DFT code, r²SCAN single point with density of states (8 atoms, 5×5×5 k-mesh, 11×11×11 k-mesh for the density of states): 14 s on 16 vCPUs (AMD EPYC)."]}}